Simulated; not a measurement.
{"subject": "A step of wet etching: the Si–C bond of SiF₃–CH₃, attacked in water by water, helped by ethylenediamine, with 3 further water molecules", "context": "The cluster is a free molecule that stands for one site of a low-k organosilicate, with no lattice to hold it. The etchant is met in amine etchants and strippers. Clusters and etchants are crossed systematically, so this needn't be a workable etch, and one step's rate isn't a film's etch rate.", "cluster_smiles": "F[Si:1](F)(F)[CH3:2]", "etchant_smiles": "[OH2:3].NCCN", "numbered_atoms": "1 is the centre, 2 leaves it, and 3 or an atom like it attacks. Protons on N, O, S and halogens are free to move, so the names are of the starting forms.", "total_charge": 0, "method": {"search": "A learned potential (OrbMol-v2), with a correction for the solvent that we fitted to DFT, searched at random for the complexes, intermediates and saddles, with protons passing directly or by way of the other molecules. It kept only paths on which the named etchant breaks the named bond, though a water may bind the centre too, and which leave the cluster's other bonds whole. So an attack by another of the molecules, on another bond or on a capping group may be faster. Most of that search ran on a quicker network that we taught to copy the potential, which then refined the lowest. All structures are closed shells, so no path by way of radicals, or of the solid's own electrons and holes, was searched.", "structures_and_vibrations": "B3LYP-D4 in PySCF, in a C-PCM continuum of water with SMD's radii (but at least 2 Å for metals), then converged the lowest candidates, followed each saddle downhill to both its ends by relaxations in short steps, and gave the vibrations, by differences of its forces. Its basis is def2-SVP on H to F, and def2-TZVP on heavier atoms without the main groups' f functions, with diffuse functions on N, chalcogens and halogens. Every structure, vibration and energy here is from DFT or beyond. ", "energies": "Final energies are single points by PySCF, in the def2-TZVPD basis with density fitting, in SMD's continuum of water at 25 °C, with SMD18's radii for Br and I and at least 2 Å for each metal. Elements past Kr have def2's scalar-relativistic core potentials, and there is no other relativity, no spin–orbit coupling and no counterpoise correction. The second continuum is C-PCM, with 1.2 times the van der Waals radii (1.32 Å for H, and at least 2.4 Å for metals) and no surface tensions. The values in a vacuum are on the same structures. There most ions with two or more negative charges don't bind their last electrons, which only the basis holds in. CCSD(T) is a composite estimate of its basis limit in a vacuum, with ωB97M-V's solvation energy added: Hartree–Fock in quadruple zeta, MP2's correlation extrapolated from triple and quadruple zeta (both by PySCF), and Psi4's DLPNO-CCSD(T) less its local MP2 in triple zeta, with its normal cut-offs, but for a tight one on pairs and looser ones on triples. The bases are jun-cc-pV(n+d)Z for H, B to F and Al to Cl, cc-pwCVnZ for the d block, and aug-cc-pwCVnZ less its highest diffuse shell for the heavier p block, with core potentials from Cu on. The d block's outer cores and the heavier p block's d shells are correlated, and other cores are frozen. On 14 small reactions of ours, the local approximation was 0.014 eV (0.6% of their mean size) from canonical CCSD(T) on average, and at most 0.04 eV (3%), and bound every complex a little too weakly.", "charges_and_bond_orders": "Charges, Wiberg's bond orders (both in intrinsic atomic orbitals) and frontier levels are ωB97M-V's in SMD. Atoms are numbered by their lines in that point's own structure, and angles are in degrees.", "free_energies": "A free energy adds to each method's energy the zero-point and thermal terms of a rigid rotor and harmonic oscillator, with Grimme's free-rotor entropy for soft modes, at 1 mol/L. Each state is the lowest arrangement that was found for it, with no symmetry number or entropy of conformers, so values are for one bond. Changes of conformer and of hydrogen bonds, the moves of protons away from an intermediate's centre or within the reactants' and products' complexes, and a metal's uptake of water are all taken to be fast.", "barriers_and_rates": "The barrier is the largest rise in free energy along the path, from the separate reactants, their complex, or any intermediate that is reached before that rise's top. B3LYP-D4, with estimated thermal terms, judges which minima off the path are so reached. But where such a minimum seemed deep enough to raise the barrier, and its way in lay within about 30 kJ/mol of that top, ωB97M-V at 25 °C settles it for all methods. Every method's barrier is along the path that is lowest by ωB97M-V, which needn't be its own lowest. Rates are Eyring's, with no tunnelling or recrossing. The continuum is that of pure water at 25 °C at every temperature, which is a rough stand-in for a hot or concentrated bath, and its own entropy is counted in the energy. Bringing molecules together costs a gas's entropy here, so a barrier from the separate reactants probably grows too fast with temperature, by roughly 15 kJ/mol in 100 K, and these rates give no reliable activation energy."}, "known_errors": "These calculations missed their check against measurements, in every method. On 31 measured rates of molecules in water, ωB97M-V's barriers are 13 kJ/mol (17%) off on average, which is over a hundredfold in rate. It orders 49 of 53 clearly different pairs of molecules' rates rightly, but its differences are about as far off as the measured ones are large. Against 19 etch rates of Si, Ge and their compounds, each taken as one site's barrier, it's 27 kJ/mol (30%) off, and orders only 16 of 21 clear pairs rightly, so it doesn't predict selectivities. Its 22 activation energies are 30 kJ/mol (51%) too low on average. No molecule tested an oxidation, fluoride's attack on Si, or any bond of Si or Ge but Si–O, and nothing tested HfO₂, ZrO₂, a low-k film or any III–V compound but AlN. Water's own path also runs in such a bath, so a barrier above water's doesn't mean that this etchant slows the step. In our own tests, three new searches in place of the one, with an earlier and less thorough way of following them up, moved 102 barriers by 4 kJ/mol (6%) on average, 13 of them by over 10, and by at most 26. Converging and vibrating the structures again in a triple-zeta basis on every atom moved 21 smaller cases' barriers by 1.2 kJ/mol (1.4%) on average, and by at most 4. The forces leave out the grid's response. Adding it, on a finer grid, moved 34 structures' free energies by 0.3 kJ/mol on average (0.4% of a typical barrier), and by at most 3.", "separate_reactants": {"about": "The zero of every level is the cluster alone at 1 mol/L, and the etchant together with its waters at 1 mol/L, each in the continuum.", "cluster": {"centre": "Si2", "centre's_charge": 2.04, "centre's_neighbours": [{"atoms": "Si2–C1", "group": "CH₃, which leaves", "length_ang": 1.815, "bond_order": 0.85, "charge": -0.97}, {"atoms": "Si2–F3", "group": "F", "length_ang": 1.599, "bond_order": 0.65, "charge": -0.57, "hydrogen_bonds_accepted": 0, "angle_from_the_leaving_atom": 113}, {"atoms": "Si2–F4", "group": "F", "length_ang": 1.599, "bond_order": 0.65, "charge": -0.57, "hydrogen_bonds_accepted": 0, "angle_from_the_leaving_atom": 113}, {"atoms": "Si2–F5", "group": "F", "length_ang": 1.599, "bond_order": 0.65, "charge": -0.57, "hydrogen_bonds_accepted": 0, "angle_from_the_leaving_atom": 113}], "highest_filled_eV": -12.514, "lowest_empty_eV": 0.85}, "etchant_with_its_waters": {"molecules": "C₂H₈N₂ + 4 H₂O", "highest_filled_eV": -9.673}}, "mechanism": "associative: the centre takes a new group, and the bond breaks afterwards", "lowest_path_found": [{"point": "the reactants' complex", "molecules": "SiCH₃F₃ + C₂H₈N₂ + 4 H₂O", "free_energy_at_25_C_kJ_per_mol": {"ωB97M-V": 31.2, "PBE0-D3(BJ)": 31.1, "r²SCAN-D4": 29.3, "LC-ωPBE-D3(BJ)": 31.7, "ωB97M-V in C-PCM": 37.6}, "energy_without_thermal_terms_by_ωB97M-V_kJ_per_mol": -17.4, "centre": "Si2", "centre's_charge": 2.02, "centre's_neighbours": [{"atoms": "Si2–C5", "group": "CH₃, which leaves", "length_ang": 1.815, "bond_order": 0.85, "charge": -0.96}, {"atoms": "Si2–F1", "group": "F", "length_ang": 1.596, "bond_order": 0.66, "charge": -0.57, "hydrogen_bonds_accepted": 0, "angle_from_the_leaving_atom": 113}, {"atoms": "Si2–F3", "group": "F", "length_ang": 1.6, "bond_order": 0.65, "charge": -0.57, "hydrogen_bonds_accepted": 0, "angle_from_the_leaving_atom": 113}, {"atoms": "Si2–F4", "group": "F", "length_ang": 1.598, "bond_order": 0.66, "charge": -0.57, "hydrogen_bonds_accepted": 0, "angle_from_the_leaving_atom": 113}]}, {"point": "saddle 1", "what": "Between the two ends of its descents, Si2–O13 forms and H28 moves from O13 to N7.", "unstable_mode_per_cm": "48i", "that_mode_mostly_changes": ["Si2–O13"], "free_energy_at_25_C_kJ_per_mol": {"ωB97M-V": 30.3, "PBE0-D3(BJ)": 34.8, "r²SCAN-D4": 30.3, "LC-ωPBE-D3(BJ)": 34.7, "ωB97M-V in C-PCM": 30.5}, "energy_without_thermal_terms_by_ωB97M-V_kJ_per_mol": -14.2, "note": "By ωB97M-V, with the thermal terms, it lies under a neighbouring minimum, and so is no barrier from that side.", "centre": "Si2", "centre's_charge": 2.0, "centre's_neighbours": [{"atoms": "Si2–C5", "group": "CH₃, which leaves", "length_ang": 1.819, "bond_order": 0.85, "charge": -0.95}, {"atoms": "Si2–F1", "group": "F", "length_ang": 1.601, "bond_order": 0.65, "charge": -0.56, "hydrogen_bonds_accepted": 0, "angle_from_the_leaving_atom": 116}, {"atoms": "Si2–F3", "group": "F", "length_ang": 1.611, "bond_order": 0.64, "charge": -0.58, "hydrogen_bonds_accepted": 0, "angle_from_the_leaving_atom": 109}, {"atoms": "Si2–F4", "group": "F", "length_ang": 1.598, "bond_order": 0.65, "charge": -0.57, "hydrogen_bonds_accepted": 0, "angle_from_the_leaving_atom": 117}, {"atoms": "Si2–O13", "group": "OH₂", "length_ang": 2.943, "bond_order": 0.06, "charge": -0.79, "hydrogen_bonds_accepted": 1, "angle_from_the_leaving_atom": 80}], "other_imaginary_modes_counted_as_real_per_cm": ["37i", "10i"]}, {"point": "intermediate 1", "what": "an adduct", "molecules": "SiCH₄OF₃⁻ + C₂H₉N₂⁺ + 3 H₂O", "free_energy_at_25_C_kJ_per_mol": {"ωB97M-V": -24.2, "PBE0-D3(BJ)": -21.2, "r²SCAN-D4": -25.1, "LC-ωPBE-D3(BJ)": -28.1, "ωB97M-V in C-PCM": -23.4}, "energy_without_thermal_terms_by_ωB97M-V_kJ_per_mol": -85.2, "centre": "Si2", "centre's_charge": 1.9, "centre's_neighbours": [{"atoms": "Si2–C5", "group": "CH₃, which leaves", "length_ang": 1.869, "bond_order": 0.77, "charge": -0.94}, {"atoms": "Si2–F1", "group": "F", "length_ang": 1.654, "bond_order": 0.59, "charge": -0.61, "hydrogen_bonds_accepted": 0, "angle_from_the_leaving_atom": 119}, {"atoms": "Si2–F3", "group": "F", "length_ang": 1.718, "bond_order": 0.49, "charge": -0.66, "hydrogen_bonds_accepted": 0, "angle_from_the_leaving_atom": 95}, {"atoms": "Si2–F4", "group": "F", "length_ang": 1.783, "bond_order": 0.43, "charge": -0.64, "hydrogen_bonds_accepted": 1, "angle_from_the_leaving_atom": 90}, {"atoms": "Si2–O12", "group": "OH", "length_ang": 1.674, "bond_order": 0.7, "charge": -0.88, "hydrogen_bonds_accepted": 2, "angle_from_the_leaving_atom": 122}]}, {"point": "saddle 2", "what": "Between the two ends of its descents, Si2–O13 forms and H17 moves from O13 to N10.", "unstable_mode_per_cm": "495i", "that_mode_mostly_changes": ["N10–H17", "O13–H17"], "free_energy_at_25_C_kJ_per_mol": {"ωB97M-V": 20.7, "PBE0-D3(BJ)": 27.2, "r²SCAN-D4": 14.9, "LC-ωPBE-D3(BJ)": 18.0, "ωB97M-V in C-PCM": 24.9}, "energy_without_thermal_terms_by_ωB97M-V_kJ_per_mol": -42.5, "centre": "Si2", "centre's_charge": 1.84, "centre's_neighbours": [{"atoms": "Si2–C5", "group": "CH₃, which leaves", "length_ang": 1.91, "bond_order": 0.71, "charge": -0.92}, {"atoms": "Si2–F1", "group": "F", "length_ang": 1.734, "bond_order": 0.49, "charge": -0.66, "hydrogen_bonds_accepted": 0, "angle_from_the_leaving_atom": 95}, {"atoms": "Si2–F3", "group": "F", "length_ang": 1.768, "bond_order": 0.44, "charge": -0.63, "hydrogen_bonds_accepted": 1, "angle_from_the_leaving_atom": 93}, {"atoms": "Si2–F4", "group": "F", "length_ang": 1.715, "bond_order": 0.49, "charge": -0.66, "hydrogen_bonds_accepted": 0, "angle_from_the_leaving_atom": 97}, {"atoms": "Si2–O6", "group": "OH", "length_ang": 1.772, "bond_order": 0.54, "charge": -0.9, "hydrogen_bonds_accepted": 1, "angle_from_the_leaving_atom": 97}, {"atoms": "Si2–O13", "group": "OH₂", "length_ang": 1.961, "bond_order": 0.38, "charge": -0.72, "hydrogen_bonds_accepted": 1, "angle_from_the_leaving_atom": 176}], "other_changing_bonds": [{"atoms": "N10–H17", "length_ang": 1.372, "bond_order": 0.37}, {"atoms": "O13–H17", "length_ang": 1.151, "bond_order": 0.49}]}, {"point": "intermediate 2", "what": "an adduct", "molecules": "SiCH₅O₂F₃²⁻ + C₂H₁₀N₂²⁺ + 2 H₂O", "free_energy_at_25_C_kJ_per_mol": {"ωB97M-V": 16.2, "PBE0-D3(BJ)": 26.7, "r²SCAN-D4": 14.3, "LC-ωPBE-D3(BJ)": 14.5, "ωB97M-V in C-PCM": 28.9}, "energy_without_thermal_terms_by_ωB97M-V_kJ_per_mol": -60.0, "centre": "Si2", "centre's_charge": 1.82, "centre's_neighbours": [{"atoms": "Si2–C5", "group": "CH₃, which leaves", "length_ang": 1.918, "bond_order": 0.7, "charge": -0.92}, {"atoms": "Si2–F1", "group": "F", "length_ang": 1.788, "bond_order": 0.42, "charge": -0.63, "hydrogen_bonds_accepted": 1, "angle_from_the_leaving_atom": 93}, {"atoms": "Si2–F3", "group": "F", "length_ang": 1.799, "bond_order": 0.43, "charge": -0.63, "hydrogen_bonds_accepted": 1, "angle_from_the_leaving_atom": 178}, {"atoms": "Si2–F4", "group": "F", "length_ang": 1.742, "bond_order": 0.48, "charge": -0.67, "hydrogen_bonds_accepted": 0, "angle_from_the_leaving_atom": 94}, {"atoms": "Si2–O6", "group": "OH", "length_ang": 1.762, "bond_order": 0.58, "charge": -0.97, "hydrogen_bonds_accepted": 0, "angle_from_the_leaving_atom": 94}, {"atoms": "Si2–O13", "group": "OH", "length_ang": 1.838, "bond_order": 0.47, "charge": -0.85, "hydrogen_bonds_accepted": 2, "angle_from_the_leaving_atom": 93}]}, {"point": "saddle 3", "what": "Between the two ends of its descents, Si2–C5 breaks and H31 moves from N10 to C5.", "unstable_mode_per_cm": "1262i", "that_mode_mostly_changes": ["N10–H31", "C5–H31"], "free_energy_at_25_C_kJ_per_mol": {"ωB97M-V": 112.7, "PBE0-D3(BJ)": 116.4, "r²SCAN-D4": 99.6, "LC-ωPBE-D3(BJ)": 113.7, "ωB97M-V in C-PCM": 117.3}, "energy_without_thermal_terms_by_ωB97M-V_kJ_per_mol": 50.1, "centre": "Si2", "centre's_charge": 1.92, "centre's_neighbours": [{"atoms": "Si2–C5", "group": "CH₃, which leaves", "length_ang": 2.482, "bond_order": 0.26, "charge": -0.95}, {"atoms": "Si2–F1", "group": "F", "length_ang": 1.695, "bond_order": 0.52, "charge": -0.65, "hydrogen_bonds_accepted": 0, "angle_from_the_leaving_atom": 172}, {"atoms": "Si2–F3", "group": "F", "length_ang": 1.704, "bond_order": 0.52, "charge": -0.64, "hydrogen_bonds_accepted": 0, "angle_from_the_leaving_atom": 86}, {"atoms": "Si2–F4", "group": "F", "length_ang": 1.702, "bond_order": 0.52, "charge": -0.64, "hydrogen_bonds_accepted": 0, "angle_from_the_leaving_atom": 81}, {"atoms": "Si2–O6", "group": "OH", "length_ang": 1.734, "bond_order": 0.59, "charge": -0.89, "hydrogen_bonds_accepted": 1, "angle_from_the_leaving_atom": 85}, {"atoms": "Si2–O13", "group": "OH", "length_ang": 1.738, "bond_order": 0.57, "charge": -0.89, "hydrogen_bonds_accepted": 1, "angle_from_the_leaving_atom": 94}], "other_changing_bonds": [{"atoms": "C5–H31", "length_ang": 1.476, "bond_order": 0.37}, {"atoms": "N10–H31", "length_ang": 1.265, "bond_order": 0.47}]}, {"point": "the products' complex", "molecules": "SiH₂O₂F₃⁻ + C₂H₉N₂⁺ + CH₄ + 2 H₂O", "free_energy_at_25_C_kJ_per_mol": {"ωB97M-V": -120.5, "PBE0-D3(BJ)": -111.4, "r²SCAN-D4": -124.9, "LC-ωPBE-D3(BJ)": -120.4, "ωB97M-V in C-PCM": -122.3}, "energy_without_thermal_terms_by_ωB97M-V_kJ_per_mol": -182.9, "centre": "Si2", "centre's_charge": 1.99, "centre's_neighbours": [{"atoms": "Si2–C5", "group": "CH₄, which leaves", "length_ang": 4.625, "bond_order": 0, "charge": -0.67}, {"atoms": "Si2–F1", "group": "F", "length_ang": 1.648, "bond_order": 0.58, "charge": -0.61, "hydrogen_bonds_accepted": 0}, {"atoms": "Si2–F3", "group": "F", "length_ang": 1.706, "bond_order": 0.5, "charge": -0.66, "hydrogen_bonds_accepted": 0}, {"atoms": "Si2–F4", "group": "F", "length_ang": 1.714, "bond_order": 0.49, "charge": -0.66, "hydrogen_bonds_accepted": 0}, {"atoms": "Si2–O6", "group": "OH", "length_ang": 1.685, "bond_order": 0.67, "charge": -0.89, "hydrogen_bonds_accepted": 1}, {"atoms": "Si2–O13", "group": "OH", "length_ang": 1.655, "bond_order": 0.72, "charge": -0.91, "hydrogen_bonds_accepted": 1}]}], "barrier": {"at_25_C_kJ_per_mol": {"ωB97M-V": 136.9, "PBE0-D3(BJ)": 137.6, "r²SCAN-D4": 124.7, "LC-ωPBE-D3(BJ)": 141.7, "ωB97M-V in C-PCM": 140.7}, "range_over_the_methods_kJ_per_mol": 17.0, "that_range_as_percent_of_ωB97M-V's_barrier": 12, "by_ωB97M-V_it_runs": "from intermediate 1 to saddle 3", "its_parts_by_ωB97M-V_kJ_per_mol": {"energy_in_a_vacuum": 169.6, "the_continuum": -34.3, "zero_point_energy": -6.3, "thermal_enthalpy": -5.6, "minus_T_times_entropy": 13.4}, "the_same_rise_by_the_structures'_B3LYP-D4_kJ_per_mol": 154.8}, "rates": [{"celsius": 25, "barrier_by_ωB97M-V_kJ_per_mol": 136.9, "log10_of_the_rate_per_second_with_1_mol_per_L_of_etchant": {"ωB97M-V": -11.2, "PBE0-D3(BJ)": -11.3, "r²SCAN-D4": -9.1, "LC-ωPBE-D3(BJ)": -12.0, "ωB97M-V in C-PCM": -11.9}, "log10_of_the_dilute_rate_constant_from_the_separate_reactants_by_ωB97M-V_L_per_mol_s": -6.9}, {"celsius": 80, "barrier_by_ωB97M-V_kJ_per_mol": 138.5, "log10_of_the_rate_per_second_with_1_mol_per_L_of_etchant": {"ωB97M-V": -7.6, "PBE0-D3(BJ)": -7.7, "r²SCAN-D4": -5.8, "LC-ωPBE-D3(BJ)": -8.3, "ωB97M-V in C-PCM": -8.2}}], "net_reaction": {"about": "That bond's reaction with the neutral reagent, between separate molecules in the continuum with no explicit water, each at 1 mol/L but for water, which is pure. Against eight measured equilibria, ωB97M-V's net reactions are 28 kJ/mol (109%) too favourable for the four in which HF replaces a borate's OH, and 6 (47%) off on average for the rest.", "smiles": "C[Si](F)(F)F + O >> C + O[Si](F)(F)F", "free_energy_at_25_C_kJ_per_mol": {"ωB97M-V": -81.3, "PBE0-D3(BJ)": -76.2, "r²SCAN-D4": -86.6, "LC-ωPBE-D3(BJ)": -76.2, "CCSD(T)": -84.9, "ωB97M-V in C-PCM": -90.8}, "energy_without_thermal_terms_by_ωB97M-V_kJ_per_mol": -70.7}, "other_saddles_or_held_points": {"about": "These are the structures' own B3LYP-D4 energies, with no thermal terms, above the reactants' complex. None is on the paths above.", "list": [{"between": ["intermediate 1", "an adduct"], "is_a_saddle": true, "energy_kJ_per_mol": -26.3, "changing_bonds_ang": ["Si–O 2.32"]}, {"between": ["the products' complex", "intermediate 1"], "is_a_saddle": true, "energy_kJ_per_mol": 85.9, "changing_bonds_ang": ["Si–C 2.19", "Si–O 1.83", "C–H 1.42", "O–H 1.22"]}, {"between": ["the products' complex", "an adduct"], "is_a_saddle": true, "energy_kJ_per_mol": 86.5, "changing_bonds_ang": ["Si–C 2.19", "C–H 1.43", "O–H 1.20"]}]}, "starts_in_the_search": 8395, "series": ["Si–CH₃, with OH or F on the centre, in which what changes is the number of F groups on the centre", "SiF₃ bound to an organic group, in which what changes is the group that leaves", "SiF₃ bound to a bridging C, in which what changes is the group that leaves", "SiF₃–CH₃ with each etchant"], "structures_ang": {"the separate cluster": ["C -0.373 -0.771 -0.523", "Si 0.302 0.623 0.422", "F 0.434 0.323 1.987", "F 1.766 1.061 -0.048", "F -0.587 1.948 0.321", "H 0.281 -1.651 -0.417", "H -0.444 -0.506 -1.590", "H -1.378 -1.027 -0.152"], "the reactants' complex": ["F -1.535 -1.819 -0.389", "Si -2.693 -0.766 -0.077", "F -2.173 0.107 1.160", "F -3.913 -1.626 0.493", "C -3.142 0.246 -1.515", "O -1.596 -2.840 2.854", "N 0.907 0.062 -1.930", "C 0.609 1.394 -1.377", "C 1.857 2.085 -0.845", "N 2.416 1.404 0.333", "O 0.563 1.075 2.302", "O 1.725 -1.997 -0.324", "O 0.815 -1.684 2.264", "H -3.944 0.951 -1.244", "H -3.496 -0.399 -2.335", "H -2.268 0.818 -1.863", "H -2.158 -2.113 3.162", "H -0.736 -2.408 2.622", "H 0.058 -0.344 -2.329", "H 1.561 0.153 -2.712", "H -0.118 1.275 -0.559", "H 0.145 2.055 -2.132", "H 1.583 3.110 -0.548", "H 2.597 2.174 -1.664", "H 2.766 0.479 0.080", "H 3.222 1.924 0.686", "H -0.297 1.183 1.870", "H 1.246 1.226 1.566", "H 1.455 -1.206 -0.895", "H 2.694 -1.996 -0.334", "H 1.134 -1.819 1.338", "H 0.715 -0.705 2.341"], "saddle 1": ["F -1.753 -0.757 -0.845", "Si -1.072 -1.830 -1.819", "F -2.304 -2.807 -2.171", "F -0.137 -2.773 -0.929", "C -0.374 -1.184 -3.369", "O -1.838 2.158 0.071", "N 0.499 -1.014 1.830", "C -0.655 -0.441 2.540", "C -0.338 0.935 3.111", "N -0.017 1.914 2.062", "O 2.981 -1.677 -2.058", "O 0.284 2.292 -1.652", "O 1.134 -0.217 -0.726", "H -1.189 -0.761 -3.977", "H 0.083 -2.014 -3.932", "H 0.384 -0.413 -3.187", "H -2.135 1.256 -0.125", "H -1.197 2.051 0.853", "H 1.293 -1.100 2.470", "H 2.343 -1.115 -1.550", "H -0.992 -1.085 3.373", "H -1.491 -0.364 1.828", "H -1.222 1.296 3.660", "H 0.482 0.838 3.849", "H 0.150 2.831 2.481", "H 0.281 -1.966 1.528", "H 3.853 -1.439 -1.710", "H 0.914 -0.373 0.240", "H -0.525 2.339 -1.080", "H 0.814 3.062 -1.399", "H 0.854 1.657 1.593", "H 0.890 0.704 -0.959"], "intermediate 1": ["F -0.780 1.747 -3.194", "Si 0.180 1.277 -1.932", "F 1.428 0.924 -3.060", "F -1.232 1.579 -0.886", "C 1.162 2.570 -1.007", "O 1.762 0.258 2.176", "N -1.674 -1.497 0.129", "C -1.454 -1.515 1.582", "C -1.801 -0.190 2.239", "N -0.934 0.929 1.775", "O 0.591 -2.371 -3.266", "O 0.158 -0.333 -1.475", "O 2.377 -1.123 -0.097", "H 1.172 2.340 0.070", "H 2.201 2.655 -1.355", "H 0.678 3.555 -1.116", "H 0.085 0.710 1.915", "H 2.339 1.037 2.188", "H -2.646 -1.252 -0.077", "H -1.539 -2.439 -0.244", "H -0.396 -1.760 1.772", "H -2.061 -2.286 2.088", "H -2.844 0.091 2.034", "H -1.674 -0.276 3.327", "H -1.137 1.785 2.303", "H 1.265 -2.072 -3.893", "H 0.465 -1.607 -2.653", "H 2.036 -0.252 1.371", "H -1.082 1.154 0.768", "H -0.573 -0.659 -0.849", "H 1.589 -0.894 -0.650", "H 2.336 -2.084 0.018"], "saddle 2": ["F 2.387 2.231 0.659", "Si 0.696 1.847 0.631", "F 0.727 1.998 -1.131", "F 0.758 1.433 2.294", "C 0.114 3.650 0.869", "O -0.915 1.114 0.543", "N -1.416 -1.446 1.201", "C -1.759 -2.254 -0.006", "C -1.173 -1.686 -1.289", "N 0.297 -1.588 -1.267", "O 1.293 0.455 -3.269", "O 1.231 -1.850 2.281", "O 1.392 0.042 0.316", "H 0.912 4.382 0.658", "H -0.232 3.833 1.901", "H -0.730 3.890 0.201", "H 0.859 -0.689 -0.396", "H -1.332 1.291 -0.311", "H -1.307 -0.406 0.973", "H -0.510 -1.735 1.627", "H -1.413 -3.283 0.168", "H -2.852 -2.272 -0.101", "H -1.575 -0.681 -1.477", "H -1.510 -2.334 -2.113", "H 0.629 -1.229 -2.170", "H -2.133 -1.552 1.926", "H 0.742 0.796 -3.989", "H 1.085 1.030 -2.498", "H 1.421 -1.074 1.699", "H 1.279 -1.507 3.186", "H 0.720 -2.512 -1.134", "H 2.313 0.104 0.020"], "intermediate 2": ["F -1.364 0.622 0.382", "Si -0.524 0.847 1.945", "F -1.044 -0.842 2.280", "F -2.064 1.313 2.613", "C -0.002 2.646 1.530", "O 0.284 0.848 3.511", "N -0.221 0.597 -2.031", "C -0.215 -0.779 -2.601", "C 0.760 -1.717 -1.913", "N 0.431 -1.987 -0.489", "O -2.227 -2.420 0.513", "O 2.237 1.359 -0.872", "O 0.938 0.119 1.100", "H -0.080 2.866 0.453", "H -0.617 3.392 2.061", "H 1.048 2.828 1.818", "H -0.568 -2.248 -0.343", "H 0.037 0.078 4.039", "H -0.705 1.246 -2.661", "H -0.711 0.635 -1.102", "H 0.076 -0.704 -3.657", "H -1.243 -1.165 -2.552", "H 0.742 -2.671 -2.456", "H 1.784 -1.320 -1.950", "H 0.998 -2.768 -0.142", "H 0.743 0.964 -1.858", "H -1.903 -1.768 1.183", "H -2.925 -1.956 0.027", "H 1.794 0.965 -0.065", "H 2.313 2.306 -0.684", "H 0.636 -1.151 0.154", "H 1.591 -0.135 1.767"], "saddle 3": ["F 3.410 1.317 -0.372", "Si 1.730 1.452 -0.552", "F 1.816 1.078 -2.213", "F 1.862 3.104 -0.941", "C -0.665 1.965 -0.952", "O 1.380 1.822 1.105", "N -0.994 -1.073 0.646", "C -1.444 -1.950 -0.465", "C -1.821 -1.167 -1.712", "N -0.701 -0.372 -2.259", "O -0.012 -2.056 3.103", "O 1.504 0.220 3.241", "O 1.418 -0.211 -0.156", "H -1.575 1.573 -0.458", "H -0.343 2.802 -0.322", "H -0.980 2.414 -1.913", "H 0.130 -0.949 -2.415", "H 1.368 2.770 1.291", "H -0.065 -0.626 0.392", "H -1.680 -0.338 0.854", "H -2.316 -2.524 -0.127", "H -0.625 -2.653 -0.674", "H -2.179 -1.885 -2.465", "H -2.646 -0.472 -1.492", "H -0.963 0.012 -3.171", "H -0.816 -1.597 1.531", "H -0.591 -2.060 3.880", "H 0.545 -1.240 3.199", "H 1.475 0.803 2.431", "H 2.443 0.023 3.377", "H -0.412 0.648 -1.568", "H 1.747 -0.827 -0.824"], "the products' complex": ["F 3.895 1.863 -0.043", "Si 2.334 1.387 0.192", "F 2.153 1.243 -1.499", "F 2.553 1.621 1.875", "C -1.709 1.582 2.427", "O 1.129 2.563 0.168", "N -1.417 -0.914 -0.225", "C -1.298 -1.833 -1.392", "C -0.070 -1.571 -2.249", "N 1.191 -1.848 -1.550", "O -1.178 1.765 -1.067", "O 0.260 -1.390 2.055", "O 2.025 -0.220 0.442", "H -2.110 2.535 2.052", "H -1.674 1.604 3.526", "H -2.358 0.758 2.098", "H 1.715 -0.775 -0.348", "H 0.924 2.917 1.046", "H -0.738 -1.128 0.538", "H -2.347 -0.999 0.199", "H -1.301 -2.863 -1.006", "H -2.198 -1.695 -2.006", "H -0.065 -0.520 -2.577", "H -0.188 -2.191 -3.156", "H 1.209 -2.820 -1.230", "H -1.306 0.091 -0.511", "H -0.361 2.115 -0.634", "H -1.902 2.294 -0.698", "H 0.548 -2.308 2.164", "H 1.013 -0.936 1.592", "H 1.967 -1.759 -2.210", "H -0.698 1.430 2.029"]}, "run_times": ["search by a learned potential (OrbMol-v2) plus a model of solvation (32 atoms): 852 s on 32 vCPUs (AMD EPYC).", "convergence of saddles, with the descents to their ends, by B3LYP-D4 in C-PCM water, in PySCF, 6 runs (32 atoms): 704 to 1,221 s each on 8 vCPUs (AMD EPYC, Intel Xeon).", "relaxation of the lowest candidates by B3LYP-D4 in C-PCM water, in PySCF, 5 runs (24 to 32 atoms): 288 to 629 s each on 8 vCPUs (Intel Xeon).", "vibrations by B3LYP-D4 in C-PCM water, in PySCF, 7 runs (32 atoms): 561 to 1,115 s each on 32 vCPUs (AMD EPYC, Intel Xeon).", "search by a learned potential (OrbMol-v2) plus a model of solvation, 4 runs (3 to 8 atoms): 10 to 93 s each on 4 vCPUs (AMD EPYC).", "relaxation of the lowest candidates by B3LYP-D4 in C-PCM water, in PySCF, 4 runs (3 to 8 atoms): 16 to 19 s each on 4 vCPUs (AMD EPYC).", "vibrations by B3LYP-D4 in C-PCM water, in PySCF, 4 runs (3 to 8 atoms): 7 to 71 s each on 4 vCPUs (AMD EPYC).", "search by a learned potential (OrbMol-v2) plus a model of solvation (24 atoms): 1,442 s on 16 vCPUs (AMD EPYC).", "vibrations by B3LYP-D4 in C-PCM water, in PySCF (24 atoms): 399 s on 16 vCPUs (AMD EPYC).", "def2-TZVPD single points in PySCF, in four functionals in SMD water, and in ωB97M-V also in C-PCM and a vacuum, 7 runs (32 atoms): 683 to 835 s each on 8 vCPUs (AMD EPYC, Intel Xeon).", "def2-TZVPD single points in PySCF, in four functionals in SMD water, and in ωB97M-V also in C-PCM and a vacuum, 5 runs (3 to 24 atoms): 18 to 461 s each on 4 vCPUs (AMD EPYC)."]}